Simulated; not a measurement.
{"formula": "UO2Cl2", "space_group": "Pnma", "property": "elastic stiffness", "method": {"name": "r²SCAN, from the stresses under strains of about 1% with the atoms relaxed, at 0 K", "program": "dft", "known_error": "In our tests of r²SCAN on semiconductors and insulators without moments, the bulk modulus was typically 6% from the measured one (167 crystals), and the shear modulus 4%, mostly too high (57)."}, "notes": ["The constants are the independent ones, in Voigt's notation, with x along a and y in the plane of a and b.", "The first three moduli are a polycrystal's, as Hill's means of Reuss's and Voigt's bounds, and they give the sound speeds and the Debye temperature. The hydrostatic bulk modulus is a single crystal's, in the limit of zero pressure. The minimum conductivity is Cahill's estimate of what vibrations alone would carry in the same solid fully disordered, at high temperature, and isn't the crystal's.", "An elastically stable crystal can still have unstable vibrations.", "The values leave out spin–orbit coupling.", "The remaining notes are on the crystal's structure and ground state.", "Where empty 5f levels set the gap, that in r²SCAN can be far narrower than a hybrid functional's, and we haven't tested it against measurement.", "With spin–orbit coupling a gap in r²SCAN is usually too narrow, so it needn't be nearer the real one than the gap without."], "caution": "Some of these results are doubtful; see the notes after them.", "values": {"bulk_modulus_GPa": 27.8, "shear_modulus_GPa": 17.1, "young_modulus_GPa": 42.5, "poisson_ratio": 0.25, "elastically_stable": true, "elastic_constants_GPa": {"C11": 27.7, "C12": 12.1, "C13": 16.8, "C22": 114, "C23": 23.0, "C33": 42.9, "C44": 20.3, "C55": 21.5, "C66": 11.1}, "density_g_per_cm3": 5.25, "hydrostatic_bulk_modulus_GPa": 23.7, "bulk_modulus_bounds_GPa": [23.7, 32.0], "shear_modulus_bounds_GPa": [14.8, 19.4], "universal_anisotropy_index": 1.9, "bulk_over_shear_modulus": 1.63, "young_moduli_along_x_y_z_GPa": [21.0, 101, 30.4], "linear_compressibilities_along_x_y_z_per_TPa": [28.3, 3.72, 10.2], "longitudinal_sound_speed_km_per_s": 3.1, "transverse_sound_speed_km_per_s": 1.8, "mean_sound_speed_km_per_s": 2.0, "debye_temperature_K": 214, "minimum_lattice_thermal_conductivity_W_per_m_K": 0.48}, "measured": ["Measured: density 5.43 g/cm³."], "structure": {"cell": {"a": 5.792, "b": 8.471, "c": 8.79}, "sites": [["U", "4c", 0.0665, 0.25, 0.0699], ["O", "4c", 0.2999, 0.25, 0.9449], ["O", "4c", 0.3334, 0.25, 0.2908], ["Cl", "8d", 0.1824, 0.558, 0.1256]], "relaxed_in": "r²SCAN", "starting_structure": "a measured one from the Crystallography Open Database"}, "ground_state": {"method": "r²SCAN", "program": "dft", "energy_above_hull_meV_per_atom": 0, "magnetic_order": "none"}, "notes_on_the_results": {"notes": ["The crystal is so anisotropic that its polycrystal's bulk modulus, and what follows from that, is only a rough guide."]}, "run_times": {"this_property": ["r²SCAN relaxation in a fixed cell for the elastic constants, 7 runs (20 atoms, 54 k-points): from 38 s (2 steps) to 1.9 min (7 steps) on 16 vCPUs (AMD EPYC), summing to 8.4 min."]}}